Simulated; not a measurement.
{"formula": "Sr4Ta2O9", "space_group": "Pbcn", "property": "band gap", "method": {"name": "HSE06, without phonons or spin–orbit coupling, but for the values that name the coupling", "program": "dft"}, "notes": ["The change that spin–orbit coupling makes to the gap is from HSE06 made self-consistent with it."], "structure": {"cell": {"a": 10.308, "b": 5.927, "c": 15.045}, "sites": [["Sr", "8d", 0.1641, 0.0103, 0.014], ["Sr", "8d", 0.1654, -0.0001, 0.2869], ["Ta", "8d", -0.0003, 0.5016, 0.6484], ["O", "4c", 0, 0.7429, 0.25], ["O", "8d", 0.0159, 0.202, 0.4034], ["O", "8d", 0.1235, 0.3764, 0.2449], ["O", "8d", 0.1378, 0.3613, 0.5875], ["O", "8d", 0.1532, 0.347, 0.8993]], "relaxed_in": "r²SCAN", "starting_structure": "a calculated one from the Materials Project"}, "values": {"band_gap_eV": 5.74, "gap_type": "direct", "valence_top_at": "Γ", "conduction_bottom_at": "Γ", "least_direct_gap_eV": 5.74, "band_gap_with_spin_orbit_eV": 5.74, "least_direct_gap_with_spin_orbit_eV": 5.74}, "measured": ["Measured on Sr4Ta2O9 (cubic): band gap 4.81 eV (powder)."], "ground_state": {"method": "r²SCAN", "program": "dft", "energy_above_hull_meV_per_atom": 83, "band_gap_eV": 4.68, "band_gap_with_spin_orbit_eV": 4.66, "magnetic_order": "none"}, "notes_on_the_results": {"notes": ["The remaining notes are on the crystal's structure and ground state.", "The crystal lies 83 meV per atom above another structure of this formula, one from Alexandria in space group P2_1/c."], "on_the_method": {"known_error": "In our tests on 35 oxides of early transition metals to which it gave over 4 eV, HSE06's gap was always wider than the measured one, mostly an edge of absorption, by 1.0 eV on average."}}, "run_times": {"this_property": ["HSE06 single point with band energies (60 atoms, 6 k-points, bands at 7 k-points): 69 s on 32 vCPUs (Intel Xeon).", "HSE06 single point (60 atoms, 6 k-points): 85 s on 32 vCPUs (Intel Xeon).", "HSE06+SOC single point (60 atoms, 6 k-points): 3.5 min on 32 vCPUs (Intel Xeon).", "Together these used 3.3 vCPU-hours."]}}